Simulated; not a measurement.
{"formula": "WB3", "space_group": "P6_3/mmc", "property": "surface energy and work function", "of": {"face": "(0 0 0 1)", "terminations": ["3 B, with W at 1.58 Å beneath it as cut", "W, with 3 B at 1.57 Å beneath it as cut"]}, "method": {"name": "r²SCAN on a slab", "program": "dft", "known_error": "In our r²SCAN tests, work functions were 0.2 eV too low on average and up to 0.7 (37 faces of 16 crystals), and five elements' mean surface energies within 21% of measurement; compounds' are untested."}, "notes": ["The surface stress is rough: in our test on one face of a metal, it went from 0.8 to 1.9 N/m with the mesh and the thickness.", "The cut breaks 51.6 W–B (2.33 to 2.34 Å) and 4.3 W–W (3.15 Å) bonds per nm², for the two new faces together.", "The slab's two sides differ, so its energy and stress are their means, and any pair of numbers is in the order of the terminations.", "The slab is bare and stoichiometric. A learned potential (PET-OMat) chose its cut and starting positions, from which r²SCAN relaxed it, with its middle held. A reconstruction may have been missed, and no other thickness was tried.", "The values leave out spin–orbit coupling."], "values": {"mean_surface_energy_J_per_m2": 4.13, "work_function_eV": [6.07, 4.64], "mean_tensile_surface_stress_averaged_over_directions_N_per_m": 0.6, "outer_atoms_move_out_from_slab_middle_A": [{"B": -0.05}, {"W": -0.18}]}, "structure": {"cell": {"a": 5.181, "c": 6.299}, "sites": [["W", "2b", 0, 0, 0.25], ["W", "2c", "1/3", "2/3", 0.25], ["B", "12i", 0.3347, 0, 0]], "relaxed_in": "r²SCAN", "starting_structure": "a calculated one from the Open Quantum Materials Database", "slab": {"atoms": 32, "thickness_A": 12.6, "surface_cell": {"a": 5.18, "b": 5.18, "gamma": 120.0}}}, "ground_state": {"method": "r²SCAN", "program": "dft", "energy_above_hull_meV_per_atom": 11, "magnetic_order": "none"}, "notes_on_the_results": {"notes": ["Another cut of this face gives 3.91 J/m².", "Another cut of this face gives 4.08 J/m², as the mean of its two sides.", "The remaining notes are on the crystal's structure and ground state.", "The crystal lies 11 meV per atom above another structure of this formula, one built by analogy with a form of MoB₃, in space group R-3m."]}, "run_times": {"this_property": ["The learned potential PET-OMat, first guess at the structure, which DFT may not use (16 atoms): 8 s on 4 vCPUs (AMD EPYC).", "The learned potential PET-OMat, screening and relaxations of candidate slabs, 4 runs: from 43 s (at most 112 atoms, 1 face) to 5.2 min (at most 112 atoms, 12 faces) on 16 vCPUs, summing to 9.3 min.", "r²SCAN relaxation in a fixed cell, 5 runs (cell with vacuum): from 10 s (32 atoms, 49 k-points, 5 steps) to 74 s (64 atoms, 35 k-points, 8 steps) on 16 vCPUs, summing to 3.0 min.", "r²SCAN single point, 9 runs: from 4 s (16 atoms, 11×11×11 k-mesh) to 55 s (96 atoms, 49 k-points, cell with vacuum) on 16 vCPUs, summing to 4.1 min.", "Together these used 4.4 vCPU-hours.", "These runs were for 5 cuts of its faces together."]}}